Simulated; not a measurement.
{"formula": "LaGaO3", "space_group": "Pnma", "property": "the gap in a hybrid made for molecules, with unscreened exchange at long range", "method": {"name": "a long-range corrected hybrid, starting from the crystal as relaxed in r²SCAN", "program": "dft", "settings": {"hybrid": "CAM-B3LYP"}, "run_in": "CAM-B3LYP", "as_run": ["The DFT code calculated the crystal as relaxed in r²SCAN, with no atom moved, in CAM-B3LYP, which has 19% exact exchange at short range and 65% at long range, with parameters fitted to molecules."], "in_general": "CAM-B3LYP (Yanai et al., 2004) and LC-ωPBE (Vydrov and Scuseria, 2006) lack a crystal's screening. Spin–orbit coupling and zero-point motion are left out. Allowing for those, in our tests CAM-B3LYP's gaps were 1 to 3 eV too wide in semiconductors and main-group oxides, and LC-ωPBE's 4 to 5, reaching 5 and 7 with partly filled d shells. CAM-B3LYP was within about 1 eV in alkali halides and alkaline-earth fluorides. The DFT code gives the levels and the moments. Our own scripts find the band edges, taking levels between the k-mesh's points from a like hybrid of shorter range."}, "notes": ["The DFT code calculated the crystal as relaxed in r²SCAN, with no atom moved, in CAM-B3LYP, which has 19% exact exchange at short range and 65% at long range, with parameters fitted to molecules."], "structure": {"cell": {"a": 5.501, "b": 7.782, "c": 5.522}, "sites": [["La", "4c", 0.0203, 0.25, 0.4947], ["Ga", "4a", 0, 0, 0], ["O", "4c", -0.0086, 0.25, 0.9307], ["O", "8d", 0.2261, 0.5371, 0.7267]], "relaxed_in": "r²SCAN", "starting_structure": "a measured one from the Crystallography Open Database"}, "values": {"band_gap_by_CAM-B3LYP_in_eV": 8.59}, "notes_on_the_results": {"notes": ["Band gap (CAM-B3LYP): 8.59 eV, indirect, from the zone-boundary point k = (0.5, 0, 0.5) to Γ. The least direct gap is 8.62 eV, at Γ. r²SCAN's own gap is 4.39 eV, and its least direct gap is 4.51 eV. Here k is in the reciprocal axes of the conventional cell."]}, "run_times": {"this_calculation": ["CAM-B3LYP single point (20 atoms, 24 k-points): 51 s on 16 vCPUs (AMD EPYC).", "The DFT code, double-range-separated hybrid single point with band energies (20 atoms, 24 k-points, bands at 5 k-points): 77 s on 16 vCPUs (AMD EPYC).", "Together these used 34 vCPU-minutes."]}}